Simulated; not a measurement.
{"formula": "PrZn3", "space_group": "Pnma", "property": "orbital make-up of the electronic states", "method": {"name": "r²SCAN, with Löwdin's projections of the states", "program": "our DFT code", "known_error": "In our tests on 61 crystals, our DFT code and VASP agreed within 0.05 eV on a centre and 1 point on a share nine times in ten, but another choice of orbitals often changes a share by 10 to 60% of itself, and typically moves a centre by 0.1 eV, or by 0.3 for an early metal's d and 0.7 for a metal's p."}, "notes": ["Our DFT code projects the states on free atoms' orbitals, made orthogonal by Löwdin's method, and our own script averages over energy, so counts and shares are approximate.", "A shell's centre is the mean energy of the middle 80% of its filled states, over all its element's atoms, and its marks are the means around their 10% and 90% points. Its count includes its share of the bonds, so a formally empty shell has one too.", "In our tests against measurement (in arXiv:1505.05245 and arXiv:2007.11150), r²SCAN put the d states of Zn and Cd 1.6 to 3.2 eV too high.", "Energies are from the Fermi level, and states are counted down to −17 eV. A shell may have gaps between its marks, so its centre is a mean and needn't be a level. Weight in a distant band can pull a mark far out, and the centre too.", "Densities of states are of both spins, and are converged to about 5%, except beside narrow peaks and in dips. Those at the Fermi level are averaged over about 0.1 eV, so beside a steep edge they take in its tail.", "The d shell of Pr is wide enough to take in part of the neighbours' states, so its weight in the filled states and at the Fermi level can be too high.", "The remaining notes are on the crystal's structure and ground state.", "Pr is calculated as trivalent, with its 4f electrons held in the core, so their moment and levels are left out. Its PAW file is pslibrary's, regenerated with an added f projector that was set by agreement with VASP."], "caution": "Some of these results are doubtful; see the notes after them.", "values": {"filled_shells": {"Pr 5d": {"electrons_per_atom": 3.1, "centre_eV": -1.85, "lower_mark_eV": -5.6, "upper_mark_eV": -0.2}, "Zn 3d": {"electrons_per_atom": 10.0, "centre_eV": -7.24, "lower_mark_eV": -7.7, "upper_mark_eV": -6.8}}, "states_at_the_fermi_level_per_eV_per_atom": 0.62, "mean_states_per_eV_per_atom_in_ranges_from_the_fermi_level": {"−1.5 to 0 eV": 0.55, "−0.3 to 0 eV": 0.74, "0 to 0.3 eV": 0.42, "0 to 1.5 eV": 0.36}, "shares_at_the_fermi_level_percent": {"Pr 5d": 53, "Zn 3d": 1, "the rest": 46}, "states_at_the_fermi_level_per_eV_per_atom_of_its_element": {"Pr 5d": 1.3, "Zn 3d": 0.011}}, "structure": {"cell": {"a": 6.709, "b": 4.534, "c": 10.319}, "sites": [["Pr", "4c", 0.2216, 0.25, 0.1508], ["Zn", "4c", 0.0918, 0.25, 0.8517], ["Zn", "4c", 0.2663, 0.25, 0.4501], ["Zn", "4c", 0.4645, 0.25, 0.8875]], "relaxed_in": "r²SCAN", "starting_structure": "a calculated one from the Materials Project"}, "ground_state": {"method": "r²SCAN", "program": "our DFT code", "energy_above_hull_meV_per_atom": 15, "magnetic_order_without_4f_moments": "none"}, "notes_on_the_results": {"notes": ["Within 1.5 eV of the Fermi level the density of states, per eV and atom and averaged over about 0.1 eV, is highest (0.78) at −0.25 eV. It stays above half of that from −1.18 to +0.18 eV. Within 1.5 eV of the Fermi level it is lowest (0.22) at −1.45 eV.", "The rest of the states lies in shells that aren't named, such as most elements' outer s, or in no orbital, as between the atoms. At the Fermi level it is so large that the named shells are a poor description. Most metals' empty p shells aren't projected on, so their neighbours' counts and shares take in part of that weight."]}, "run_times": {"this_property": ["Our DFT code, r²SCAN single point with density of states (16 atoms, 192 k-points, 1,050-point k-mesh for the density of states): 63 s on 16 vCPUs (AMD EPYC)."]}}